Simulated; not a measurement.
{"formula": "Hf2Co2Sn", "space_group": "Cmmm", "property": "relaxed structure and formation energy", "method": {"name": "r²SCAN", "program": "dft", "known_error": "On magnetic metals in our tests, it missed measured formation enthalpies by 0.08 eV per atom and volumes by 2% on average. Its competing phases and elements may have used any of our builds. Put on one zero, their energies agreed within 0.13 meV per atom in nine of ten, but about one magnetic run in fifty ended in another state."}, "notes": ["A learned potential took the relaxation's first steps, and DFT finished it. No distortion of lower symmetry was looked for, except any that an order of spins or orbitals brings, so the crystal may be unstable against one.", "The values with spin–orbit coupling rest on a further run, with no atom moved and the spins started along c. All the others leave it out.", "The hull is built from a list of measured and predicted phases of these elements, in the same method. Most of those were relaxed by a learned potential and then loosely by DFT, which in a few left the potential's cell as it was.", "In our tests the cohesive energies of 22 transition metals missed by 0.4 eV per atom on average, and a compound carries its elements' errors in proportion.", "The states at the Fermi level are averaged over about 0.1 eV.", "The formation energy is relative to hcp Hf, ferromagnetic fcc Co (lower in r²SCAN than its usual form) and grey Sn.", "r²SCAN puts the magnetic metals Cr, Fe and Co too low in energy beside many of their compounds, so one that has been made can seem unstable, most of all where that element is among its competing phases. In our tests, the formation energies of CoSb, Co₂P, Zr₂Co, HfCo₂, FeGe, FeSi and Cr₃Si lay about 0.1 to 0.2 eV per atom above measured ones, but those of Pt's alloys with Cr or Fe (CrPt₃, FePt, FePt₃ and Fe₃Pt) lay about as far below. r²SCAN puts grey tin, the reference for Sn, about 0.1 eV per atom too far below white tin, the metal (against the real difference in Mehl et al., arXiv:2010.07168). So a metal's formation energy can be about 0.1 eV too high for each Sn atom, as our fit to measured intermetallics also finds, with a wide scatter. That changes its energy above the hull only where elemental Sn is a competing phase.", "r²SCAN can give a metal moments that are too large, or that the real one lacks, and can choose the wrong order."], "structure": {"cell": {"a": 4.063, "b": 13.343, "c": 3.202}, "sites": [["Hf", "4i", 0, 0.1499, 0], ["Co", "4j", 0, 0.3096, 0.5], ["Sn", "2c", 0.5, 0, 0.5]], "relaxed_in": "r²SCAN", "before_relaxation": {"source": "a calculated one from the Alexandria database", "space_group": "Cmmm", "cell": {"a": 3.975, "b": 13.476, "c": 3.262}, "sites": [["Hf", "4i", 0, 0.1512, 0], ["Co", "4j", 0, 0.3106, 0.5], ["Sn", "2c", 0.5, 0, 0.5]]}}, "values": {"formation_energy_eV_per_atom": -0.342, "energy_above_hull_meV_per_atom": 65, "cohesive_energy_eV_per_atom": 5.43, "band_gap_eV": 0.0, "states_at_fermi_level_per_eV_per_atom": 0.58, "unenhanced_sommerfeld_coefficient_mJ_per_K2_per_mol_of_atoms": 1.36, "density_g_per_cm3": 11.36, "volume_Å3_per_atom": 17.36, "magnetic_order": "antiferromagnetic", "kind_of_order_is_decided_in_this_method": true, "net_moment_μB_per_formula_unit": 0.0, "formation_energy_with_spin_orbit_eV_per_atom": -0.347, "band_gap_with_spin_orbit_eV": 0.0, "states_at_fermi_level_with_spin_orbit_per_eV_per_atom": 0.57, "dimensions_of_bonding": 3, "is_polar": false, "nearest_neighbours_Å": {"Co–Sn": 2.54, "Hf–Co": 2.64}, "neighbours": {"Hf": "6 Co (4 at 2.64 and 2 at 2.67 Å), 4 Hf (2 at 3.20 and 2 at 3.36 Å) and 4 Sn at 3.27 Å", "Co": "1 Sn at 2.54 Å, 2 Co at 2.58 Å and 6 Hf (4 at 2.64 and 2 at 2.67 Å)", "Sn": "2 Co at 2.54 Å (180° apart), 2 Sn at 3.20 Å and 8 Hf at 3.27 Å [distorted cuboctahedron]"}, "lowest_mixture_of_other_formulas": [{"formula": "Co2HfSn", "space_group": "Fm-3m", "share_of_atoms": 0.444, "formation_energy_eV_per_atom": -0.39, "structure_is_from": "the Materials Project"}, {"formula": "HfCo", "space_group": "Pm-3m", "share_of_atoms": 0.356, "formation_energy_eV_per_atom": -0.412, "structure_is_from": "the Materials Project"}, {"formula": "Hf5Sn4", "space_group": "P6_3/mcm", "share_of_atoms": 0.2, "formation_energy_eV_per_atom": -0.436, "structure_is_from": "the Materials Project"}], "energy_above_that_mixture_meV_per_atom": 65}, "notes_on_the_results": {"notes": ["Another structure of this formula, one built by analogy in space group P4/mbm, lies 31 meV per atom below the crystal. That structure has a formation energy of −0.374 eV per atom and 16.8 Å³ per atom, and is listed with 10 atoms in its primitive cell. On its own mesh of k-points, that structure's gap is zero in r²SCAN."]}, "run_times": {"relaxation_and_ground_state": ["The learned potential PET-OMat, first guess at the structure, which DFT may not use (5 atoms): 10 s on 4 vCPUs (AMD EPYC).", "r²SCAN single point, 7 runs: from 9 s (5 atoms, 384 k-points, light settings) to 31 s (5 atoms, 960 k-points, spin-polarised) on 4 vCPUs (AMD EPYC), summing to 2.1 min.", "r²SCAN single point, 3 runs (10 atoms, spin-polarised): from 10 s (192 k-points, light settings) to 19 s (540 k-points) on 16 vCPUs (AMD EPYC), summing to 41 s.", "r²SCAN relaxation, 3 runs (spin-polarised): from 16 s (5 atoms, 448 k-points, 6 steps) to 20 s (5 atoms, 960 k-points, 4 steps) on 16 vCPUs (AMD EPYC), summing to 53 s.", "r²SCAN single point, 4 runs (10 atoms, 192 k-points, spin-polarised, light settings): 2.6 to 3.6 min each on 4 vCPUs (AMD EPYC), summing to 12 min.", "r²SCAN single point, 2 runs (10 atoms, 192 k-points, spin-polarised, light settings): 36 s each on 16 vCPUs (AMD EPYC).", "r²SCAN single point with band energies (10 atoms, 540 k-points, bands at 249 k-points, spin-polarised): 31 s on 16 vCPUs (AMD EPYC).", "r²SCAN single point with density of states (10 atoms, 189 k-points, 1,512-point k-mesh for the density of states, spin-polarised): 22 s on 16 vCPUs (AMD EPYC).", "r²SCAN+SOC single point with density of states (10 atoms, 189 k-points, 1,512-point k-mesh for the density of states): 1.7 min on 16 vCPUs (AMD EPYC).", "Together these used 2.4 vCPU-hours."]}}